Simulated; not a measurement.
{"material": "amorphous Sb₃₉Te₆₁", "nominal_atomic_percent": {"Sb": 39.0, "Te": 61.0}, "how_its_cells_were_made": "A learned potential (a NEP) cooled 6 melts of about 100 atoms (starting temperature 1200 K) at 2.1 to 6.3 K/ps, under 0.3 GPa, and another, PET-MAD, annealed them. VASP, in r²SCAN+rVV10 without spin, then relaxed each glass's atoms and volume at 0 K. The melts were cooled under a load, which was chosen to bring six trial glasses near their measured densities. So fast a quench leaves more disorder than a real glass has, and the composition may really crystallise or unmix.", "cell": "Number 3 of 6. One cell's values scatter about the glass's.", "atoms_in_the_cell": {"Sb": 38, "Te": 60}, "structure": {"method": "A learned potential's quench, last relaxed in r²SCAN+rVV10 by our DFT code.", "cubic_cell_side_angstrom": 15.148, "positions_angstrom": {"Sb": [[13.28, 2.25, 0.58], [14.83, 3.07, 9.5], [8.08, 14.14, 2.12], [10.82, 12.4, 15.02], [2.56, 6.92, 3.75], [12.04, 1.25, 4.31], [2.34, 13.92, 6.1], [3.28, 0.84, 10.5], [2.39, 2.79, 5.07], [6.22, 7.4, 14.85], [6.46, 9.88, 7.01], [9.79, 4.72, 4.99], [12.64, 10.29, 3.31], [5.66, 1.18, 7.56], [5.68, 5.23, 6.09], [2.03, 11.07, 2.44], [10.12, 1.55, 7.84], [8.53, 4.33, 13.01], [9.5, 11.53, 10.26], [5.07, 5.87, 11.2], [0.83, 13.16, 11.87], [13.06, 9.56, 7.59], [2.85, 8.92, 12.88], [6.94, 0.42, 13.65], [9.16, 8.96, 4.02], [12.11, 5.76, 11.13], [14.68, 7.16, 1.89], [9.64, 6.28, 1.32], [5.76, 12.5, 4.19], [13.48, 5.36, 3.93], [0.68, 7.2, 9.84], [10.7, 0.44, 11.38], [10.99, 12.81, 7.11], [2.22, 0.19, 2.1], [1.07, 2.23, 13.14], [5.22, 12.21, 11.68], [9.56, 6.34, 8.0], [13.26, 10.65, 12.6]], "Te": [[4.35, 0.23, 4.76], [13.58, 12.31, 1.42], [13.26, 2.62, 11.78], [5.64, 2.81, 12.32], [14.44, 8.01, 12.25], [6.98, 2.39, 9.87], [9.48, 1.64, 13.88], [6.47, 1.13, 1.25], [3.36, 14.65, 12.98], [14.94, 4.38, 14.58], [7.2, 12.61, 6.64], [4.33, 4.1, 3.46], [14.44, 2.66, 3.11], [10.37, 10.22, 12.71], [12.2, 8.31, 1.16], [13.52, 11.95, 6.04], [12.15, 3.08, 6.54], [13.63, 5.64, 8.68], [3.79, 8.3, 10.25], [7.39, 7.18, 12.27], [12.29, 13.93, 13.07], [0.31, 10.72, 0.12], [3.46, 11.36, 5.51], [2.02, 4.39, 1.38], [0.35, 8.83, 4.07], [12.22, 14.75, 8.76], [4.59, 14.05, 8.87], [1.76, 4.24, 11.03], [6.76, 6.59, 8.46], [10.02, 4.11, 10.09], [9.24, 9.23, 6.88], [13.94, 11.69, 10.14], [9.69, 14.9, 5.64], [8.66, 8.82, 0.65], [6.39, 9.62, 3.98], [10.57, 7.98, 10.05], [10.85, 14.8, 1.62], [3.69, 13.13, 1.14], [2.69, 11.45, 10.53], [15.14, 0.12, 0.09], [7.9, 2.91, 6.03], [12.17, 7.72, 5.59], [8.35, 14.02, 10.77], [10.99, 5.4, 14.15], [3.52, 3.11, 7.69], [3.59, 6.23, 13.65], [3.81, 7.47, 6.21], [0.68, 9.04, 7.68], [7.47, 6.24, 4.06], [10.25, 2.84, 2.79], [10.12, 11.6, 3.48], [0.49, 13.96, 3.93], [7.89, 12.77, 14.8], [7.22, 4.76, 0.5], [3.36, 2.51, 14.93], [6.94, 10.29, 10.13], [5.07, 10.38, 13.92], [0.68, 15.04, 9.78], [0.61, 5.21, 5.67], [3.57, 8.82, 1.62]]}}, "density": {"method": "The volume that VASP's r²SCAN+rVV10 gave after the learned potential's quench.", "known_error": "It was about 4% under the measured density in 32 chalcogenide glasses and films.", "g_per_cm3": 5.87}, "thermal_conductivity": {"method": "Calculated by the harmonic theory of Allen and Feldman, in r²SCAN+rVV10 without spin, by our plane-wave PAW DFT code. That relaxed the cell's atoms again at its volume, to 0.003 eV/Å, and found its force constants by perturbation theory, at 300 eV and Γ. They were interpolated to 4×4×4 wavevectors, with the long-ranged forces of the Born charges. A mode's diffusivity sums its couplings to the others by the heat flux, and we gave that sum's delta function a Gaussian's standard deviation of 0.27 meV, which is four spacings of the lower half of the modes. The modes have Bose–Einstein statistics, and the structure is frozen at every temperature. Anharmonicity, the long free paths of sound waves, any electrons' heat and a film's interfaces are left out.", "known_error": "It usually reads low, and it failed its check on changes. For about 35 chalcogenide glasses and films at room temperature, it gave a median of about 0.75 of the measured value, and 0.6 to 1.15 for eight in ten. Most bulk selenides read about 0.7, as did Ge₂Sb₂Te₅, the best-measured film, while one laboratory's films and two Te-rich glasses mostly read high. It followed the changes among bulk Ge–Ga–Se glasses, but among like tellurides it did worse than assuming none. Other temperatures are unchecked, and many such glasses soften or crystallise below 600 K.", "cautions": ["Some of these results are doubtful; see the notes after them."], "at_300_k_w_per_m_k": 0.162, "along_x_y_and_z_at_300_k_w_per_m_k": [0.158, 0.178, 0.148], "by_temperature_w_per_m_k": {"100 K": 0.15, "150 K": 0.157, "200 K": 0.16, "250 K": 0.161, "300 K": 0.162, "400 K": 0.162, "500 K": 0.163, "600 K": 0.163}, "notes_on_the_results": {"cautions": ["In this cell, some interpolated modes away from Γ are imaginary, and are left out."]}}, "dielectric_response": {"method": "Perturbation theory in r²SCAN+rVV10 by our DFT code, on one shifted k-point, with the ions' part from the harmonic modes at Γ. One soft mode can dominate that part in a cell.", "known_error": "These weren't checked against measurements, and defect levels in a quenched cell's gap can inflate them. In 99 chalcogenide cells the electronic constant was a median 6% above that of a method in VASP, and the static one 9%. In this cell, the program warned that the k-points may be too few for this response.", "electronic_dielectric_constant": 22.3, "static_dielectric_constant": 78.7, "mean_born_charges_e": {"Sb": 3.64, "Te": -2.3}}, "notes_on_the_results": {"remarks": ["6 of the 6 melts showed Bragg peaks at first, and ended amorphous only when cooled again, faster."]}, "run_times": ["r²SCAN+rVV10 relaxation, perturbation theory with a field and Allen–Feldman sums in our DFT code (98 atoms): 3,159 s on 16 vCPUs (AMD EPYC)."]}